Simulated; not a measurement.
{"formula": "Bi3InSe6", "space_group": "Cmc2_1", "property": "electric field gradients and quadrupole couplings", "method": {"name": "r²SCAN+rVV10", "program": "dft", "known_error": "In our tests on 74 crystals, 83 quadrupole couplings of various elements lay typically 10% from the measured ones, and within 25% four times in five, though small ones can be far off."}, "notes": ["The gradients are for atoms at rest. Vzz is the tensor's principal value of largest size. A coupling is the size of eQVzz/h, for the isotope's tabulated quadrupole moment Q (Stone, IAEA, INDC(NDS)-0833, 2021, and for Bi arXiv:2503.19488). A site's number counts its element's sites in the structure's order. The gradients are calculated with harder PAW data than usual, which can change the gradients at elements other than Bi by about a tenth.", "Spin–orbit coupling is left out, which can move the gradients at and beside Bi and In. In our tests it moved some heavy elements' by next to nothing, and Bi's in Bi₂Se₃ by over half.", "The remaining notes are on the crystal's structure and ground state.", "Without spin–orbit coupling, the gap in r²SCAN+rVV10 of a compound of Pb, Bi or Po can be far wider than the real one, as it is in PbTe and Bi₂Te₃.", "With spin–orbit coupling a gap in r²SCAN+rVV10 is usually too narrow, so it needn't be nearer the real one than the gap without."], "caution": "Some of these results are doubtful; see the notes after them.", "values": {"sites": {"Bi1": {"Vzz_1e21_V_per_m2": 7.16, "asymmetry": 0.01, "Vzz_axis": "at 68° to its shortest bond (to Se)", "isotope": "209Bi", "quadrupole_coupling_size_MHz": 73.1, "highest_NQR_line_MHz": 12.2}, "Bi2": {"Vzz_1e21_V_per_m2": 12.0, "asymmetry": 0.92, "Vzz_axis": "at 78° to its shortest bond (to Se)", "isotope": "209Bi", "quadrupole_coupling_size_MHz": 123, "highest_NQR_line_MHz": 19.0}, "In": {"Vzz_1e21_V_per_m2": -7.06, "asymmetry": 0.11, "isotope": "115In", "quadrupole_coupling_size_MHz": 132, "highest_NQR_line_MHz": 21.9}, "Se1": {"Vzz_1e21_V_per_m2": 18.3, "asymmetry": 0.18}, "Se2": {"Vzz_1e21_V_per_m2": 7.01, "asymmetry": 0.15}, "Se3": {"Vzz_1e21_V_per_m2": -7.38, "asymmetry": 0.83}, "Se4": {"Vzz_1e21_V_per_m2": -9.23, "asymmetry": 0.7}}}, "structure": {"cell": {"a": 11.509, "b": 14.255, "c": 6.956}, "sites": [["Bi", "4a", 0, 0.0972, 0], ["Bi", "8b", 0.1865, 0.3999, 0.098], ["In", "4a", 0, 0.3011, 0.6267], ["Se", "4a", 0, 0.2769, 0.2638], ["Se", "4a", 0, 0.4642, 0.793], ["Se", "8b", 0.1627, 0.0338, 0.2977], ["Se", "8b", 0.1721, 0.2281, 0.8206]], "relaxed_in": "r²SCAN+rVV10", "starting_structure": "a calculated one from the Alexandria database"}, "ground_state": {"method": "r²SCAN+rVV10", "program": "dft", "energy_above_hull_meV_per_atom": 68, "magnetic_order": "none"}, "notes_on_the_results": {"notes": ["By Löwdin's projections, Bi1's p orbital along the axis of Vzz holds 0.74 electrons, and the two across it 0.75 each on average; Bi2's p orbital along the axis of Vzz holds 0.74 electrons, and the two across it 0.76 each on average. These counts move charge from anions to cations, so they compare only between sites with like neighbours, and to about 0.03 electron. In our tests an imbalance of under 0.2 electron followed the gradient poorly.", "Where the asymmetry is near 1, Vzz's sign and axis say little.", "The remaining notes are on the crystal's structure and ground state.", "Another structure of this formula, one from the Materials Project in space group R3m, lies 64 meV per atom below the crystal.", "The ground state's band edges weren't searched for again with spin–orbit coupling, so its gap with that may be too wide."]}, "run_times": {"this_property": ["r²SCAN+rVV10 single point with electric field gradients (20 atoms, 64 k-points, 800 eV cutoff): 70 s on 16 vCPUs (AMD EPYC).", "r²SCAN+rVV10 single point (20 atoms, 64 k-points): 20 s on 16 vCPUs (AMD EPYC).", "Together these used 24 vCPU-minutes."]}}